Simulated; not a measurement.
{"series": "Crystals in P6_3/mmc with 2+2 P and 4 X in the primitive cell: Hall coefficients", "what_changes": "the element X, and at times its site or the structure's type", "about": "These values are gathered from the members' own records, and the series may have further members that aren't given here. A pair of members is compared in the methods that have both. The methods disagree on it if two put it in opposite orders, each by more than any stated margin, and it's otherwise too close to tell if one is within that margin. Signs are counted likewise. A percentage is null where the mean size is within the margin. Agreement between methods doesn't show that they're right.", "quantities": [{"quantity": "the mean weak-field Hall coefficient at 295 K, for equal mean free paths, in 1e-10 m³/C", "methods_and_checks": ["Plane-wave PAW DFT, on perfect crystals at zero pressure, some of which may really be disordered, or stable only at another pressure or temperature. The main method is r²SCAN. Every method takes the main one's 0 K lattice. The transport is semiclassical, and the scattering isn't calculated: all states are assumed to have equal paths. The mean is a third of the Hall tensor's trace, and is negative for electrons. Our Hall coefficients missed their lab check, which was fixed beforehand for equal paths. In 15 nonmagnetic compounds at room temperature, two of them silicides and none an aluminide, the main method's differed from the measured ones by a median 59%, with one sign wrong, and 5 of 14 elements' signs were wrong too. For equal times the compounds' differed by 57%, with no sign wrong. With the phonons' own scattering they differed by 39%, with no sign wrong, in the 14 that gave a value. Most of the measurements are of films or were read off figures, and three doubtful ones were left out. Other studies of three of our worst misses, which we looked for only afterwards, differ from those used by up to tenfold and lie nearer to ours, so these figures may overstate our errors up to twofold."], "members": [{"member": "TiP (P6_3/mmc)", "note": "The mean Hall coefficient's sign depends on the scattering: r²SCAN's for equal paths is the opposite of that for equal times, and so may be wrong. In r²SCAN its bands' parts of the mean Hall coefficient for equal paths nearly cancel, so unequal scattering could change even its sign.", "r²SCAN": -0.606, "PBEsol": -1.24, "LAK": -1.0, "HSE06": -1.34}, {"member": "ZrP (P6_3/mmc)", "r²SCAN": -9.16, "PBEsol": -8.74, "LAK": -10.0, "HSE06": -10.9, "r²SCAN with spin–orbit coupling": -10.4}, {"member": "HfP (P6_3/mmc)", "r²SCAN": -10.2, "PBEsol": -10.4, "LAK": -11.0, "HSE06": -12.2, "r²SCAN with spin–orbit coupling": -13.9}], "agreement": {"margin": 0.05, "all methods": {"on_each_member's_sign": {"agree": 3, "disagree": 0}, "on_each_pair's_order": {"agree": 3, "disagree": 0}}, "PBEsol against r²SCAN": {"on_each_member's_sign": {"agree": 3, "disagree": 0}, "on_each_pair's_order": {"agree": 3, "disagree": 0}, "mean_difference": -0.138, "mean_absolute_difference_as_percent_of_the_mean_size": 6.3, "mean_absolute_difference_in_changes_between_members_as_percent_of_their_mean_size": 11.0}, "LAK against r²SCAN": {"on_each_member's_sign": {"agree": 3, "disagree": 0}, "on_each_pair's_order": {"agree": 3, "disagree": 0}, "mean_difference": -0.678, "mean_absolute_difference_as_percent_of_the_mean_size": 10.2, "mean_absolute_difference_in_changes_between_members_as_percent_of_their_mean_size": 4.6}, "HSE06 against r²SCAN": {"on_each_member's_sign": {"agree": 3, "disagree": 0}, "on_each_pair's_order": {"agree": 3, "disagree": 0}, "mean_difference": -1.49, "mean_absolute_difference_as_percent_of_the_mean_size": 22.4, "mean_absolute_difference_in_changes_between_members_as_percent_of_their_mean_size": 13.2}, "r²SCAN with spin–orbit coupling against r²SCAN": {"on_each_member's_sign": {"agree": 2, "disagree": 0}, "on_each_pair's_order": {"agree": 1, "disagree": 0}, "mean_difference": -2.47, "mean_absolute_difference_as_percent_of_the_mean_size": 25.5, "mean_absolute_difference_in_changes_between_members_as_percent_of_their_mean_size": 236.5}}}, {"quantity": "the mean weak-field Hall coefficient at 295 K, for equal relaxation times, in 1e-10 m³/C", "methods_and_checks": ["Plane-wave PAW DFT, on perfect crystals at zero pressure, some of which may really be disordered, or stable only at another pressure or temperature. The main method is r²SCAN. Every method takes the main one's 0 K lattice. The transport is semiclassical, and the scattering isn't calculated: all states are assumed to have equal times. The mean is a third of the Hall tensor's trace, and is negative for electrons. Our Hall coefficients missed their lab check, which was fixed beforehand for equal paths. In 15 nonmagnetic compounds at room temperature, two of them silicides and none an aluminide, the main method's differed from the measured ones by a median 59%, with one sign wrong, and 5 of 14 elements' signs were wrong too. For equal times the compounds' differed by 57%, with no sign wrong. With the phonons' own scattering they differed by 39%, with no sign wrong, in the 14 that gave a value. Most of the measurements are of films or were read off figures, and three doubtful ones were left out. Other studies of three of our worst misses, which we looked for only afterwards, differ from those used by up to tenfold and lie nearer to ours, so these figures may overstate our errors up to twofold."], "members": [{"member": "TiP (P6_3/mmc)", "note": "The mean Hall coefficient's sign depends on the scattering: r²SCAN's for equal paths is the opposite of that for equal times, and so may be wrong. In r²SCAN its bands' parts of the mean Hall coefficient for equal paths nearly cancel, so unequal scattering could change even its sign.", "r²SCAN": 1.2, "PBEsol": 0.375, "LAK": 0.667, "HSE06": 1.28}, {"member": "ZrP (P6_3/mmc)", "r²SCAN": -12.7, "PBEsol": -12.5, "LAK": -12.4, "HSE06": -14.7, "r²SCAN with spin–orbit coupling": -13.1}, {"member": "HfP (P6_3/mmc)", "r²SCAN": -14.2, "PBEsol": -15.6, "LAK": -13.9, "HSE06": -16.0, "r²SCAN with spin–orbit coupling": -13.5}], "agreement": {"margin": 0.05, "all methods": {"on_each_member's_sign": {"agree": 3, "disagree": 0}, "on_each_pair's_order": {"agree": 3, "disagree": 0}}, "PBEsol against r²SCAN": {"on_each_member's_sign": {"agree": 3, "disagree": 0}, "on_each_pair's_order": {"agree": 3, "disagree": 0}, "mean_difference": -0.675, "mean_absolute_difference_as_percent_of_the_mean_size": 8.6, "mean_absolute_difference_in_changes_between_members_as_percent_of_their_mean_size": 10.4}, "LAK against r²SCAN": {"on_each_member's_sign": {"agree": 3, "disagree": 0}, "on_each_pair's_order": {"agree": 3, "disagree": 0}, "mean_difference": 0.0223, "mean_absolute_difference_as_percent_of_the_mean_size": 4.0, "mean_absolute_difference_in_changes_between_members_as_percent_of_their_mean_size": 5.4}, "HSE06 against r²SCAN": {"on_each_member's_sign": {"agree": 3, "disagree": 0}, "on_each_pair's_order": {"agree": 3, "disagree": 0}, "mean_difference": -1.24, "mean_absolute_difference_as_percent_of_the_mean_size": 13.8, "mean_absolute_difference_in_changes_between_members_as_percent_of_their_mean_size": 13.5}, "r²SCAN with spin–orbit coupling against r²SCAN": {"on_each_member's_sign": {"agree": 2, "disagree": 0}, "on_each_pair's_order": {"agree": 1, "disagree": 0}, "mean_difference": 0.15, "mean_absolute_difference_as_percent_of_the_mean_size": 4.1, "mean_absolute_difference_in_changes_between_members_as_percent_of_their_mean_size": 73.3}}}, {"quantity": "the mean weak-field Hall coefficient at 295 K, for the phonons' own scattering, in 1e-10 m³/C", "methods_and_checks": ["Plane-wave PAW DFT, on perfect crystals at zero pressure, some of which may really be disordered, or stable only at another pressure or temperature. The main method is r²SCAN. The linearised Boltzmann equation was solved at 295 K, at each functional's own 0 K lattice and without spin–orbit coupling, with harmonic phonons and their couplings from density-functional perturbation theory. It leaves out thermal expansion, anharmonicity, defects and all other scattering. The mean is a third of the Hall tensor's trace, and is negative for electrons. Our Hall coefficients missed their lab check, which was fixed beforehand for equal paths. In 15 nonmagnetic compounds at room temperature, two of them silicides and none an aluminide, the main method's differed from the measured ones by a median 59%, with one sign wrong, and 5 of 14 elements' signs were wrong too. For equal times the compounds' differed by 57%, with no sign wrong. With the phonons' own scattering they differed by 39%, with no sign wrong, in the 14 that gave a value. Most of the measurements are of films or were read off figures, and three doubtful ones were left out. Other studies of three of our worst misses, which we looked for only afterwards, differ from those used by up to tenfold and lie nearer to ours, so these figures may overstate our errors up to twofold."], "members": [{"member": "TiP (P6_3/mmc)", "r²SCAN": -0.22}, {"member": "ZrP (P6_3/mmc)", "r²SCAN": -12.6}, {"member": "HfP (P6_3/mmc)", "r²SCAN": -14.1}]}, {"quantity": "the transverse magnetoresistance at 295 K, in 10 T and for a path of 10 nm, in %", "methods_and_checks": ["Plane-wave PAW DFT, on perfect crystals at zero pressure, some of which may really be disordered, or stable only at another pressure or temperature. The main method is r²SCAN. Every method takes the main one's 0 K lattice. The transport is semiclassical, and the scattering isn't calculated: all states are assumed to have equal paths. It's a mean over three axes at right angles, and has no lab check."], "members": [{"member": "TiP (P6_3/mmc)", "r²SCAN": 2.2, "PBEsol": 2.4, "LAK": 2.3, "HSE06": 2.4}, {"member": "ZrP (P6_3/mmc)", "r²SCAN": 3.7, "PBEsol": 3.7, "LAK": 3.7, "HSE06": 4.1, "r²SCAN with spin–orbit coupling": 3.8}, {"member": "HfP (P6_3/mmc)", "r²SCAN": 4.1, "PBEsol": 4.2, "LAK": 4.3, "HSE06": 4.6, "r²SCAN with spin–orbit coupling": 3.5}], "agreement": {"margin": 0.01, "all methods": {"on_each_member's_sign": {"agree": 3, "disagree": 0}, "on_each_pair's_order": {"agree": 2, "disagree": 1}}, "PBEsol against r²SCAN": {"on_each_member's_sign": {"agree": 3, "disagree": 0}, "on_each_pair's_order": {"agree": 3, "disagree": 0}, "mean_difference": 0.1, "mean_absolute_difference_as_percent_of_the_mean_size": 3.0, "mean_absolute_difference_in_changes_between_members_as_percent_of_their_mean_size": 10.5}, "LAK against r²SCAN": {"on_each_member's_sign": {"agree": 3, "disagree": 0}, "on_each_pair's_order": {"agree": 3, "disagree": 0}, "mean_difference": 0.1, "mean_absolute_difference_as_percent_of_the_mean_size": 3.0, "mean_absolute_difference_in_changes_between_members_as_percent_of_their_mean_size": 10.5}, "HSE06 against r²SCAN": {"on_each_member's_sign": {"agree": 3, "disagree": 0}, "on_each_pair's_order": {"agree": 3, "disagree": 0}, "mean_difference": 0.367, "mean_absolute_difference_as_percent_of_the_mean_size": 11.0, "mean_absolute_difference_in_changes_between_members_as_percent_of_their_mean_size": 15.8}, "r²SCAN with spin–orbit coupling against r²SCAN": {"on_each_member's_sign": {"agree": 2, "disagree": 0}, "on_each_pair's_order": {"agree": 0, "disagree": 1}, "mean_difference": -0.25, "mean_absolute_difference_as_percent_of_the_mean_size": 9.0, "mean_absolute_difference_in_changes_between_members_as_percent_of_their_mean_size": 175.0}}}]}